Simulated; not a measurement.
{"formula": "Rb2Cu2Mo3O12", "space_group": "C2/c", "property": "electric field gradients and quadrupole couplings", "method": {"name": "r²SCAN+U (U = 3 eV on Cu and 2.7 eV on Mo)", "program": "dft", "known_error": "In our tests on 74 crystals, none a known magnet or with a U, 83 quadrupole couplings lay typically 10% from the measured ones, but small ones can be far off, and in four salts with nearly degenerate d orbitals Fe's Mössbauer splittings were mostly 1.6 to 3 times too large."}, "notes": ["The gradients are for atoms at rest. Vzz is the tensor's principal value of largest size. A coupling is the size of eQVzz/h, for the isotope's tabulated quadrupole moment Q (Stone, IAEA, INDC(NDS)-0833, 2021). A site's number counts its element's sites in the structure's order.", "The gradients are those of the magnetic state, whose order, uneven filling of the orbitals or slight distortion can give a site a gradient or an asymmetry that the structure's symmetry forbids. Where it makes a site's atoms differ, the largest is given. An NQR line leaves out the hyperfine field of that order, which would split it.", "The remaining notes are on the crystal's structure and ground state.", "In our tests on ten oxides and oxychlorides of divalent Cu, the gap in r²SCAN with a U missed measured ones by 0.4 eV on average, and was from 1.0 too narrow to 0.4 too wide.", "r²SCAN+U can choose the wrong magnetic order, or give one to a crystal that really has none."], "caution": "Some of these results are doubtful; see the notes after them.", "values": {"sites": {"Rb1": {"Vzz_1e21_V_per_m2": -7.23, "asymmetry": 0.98, "isotope": "87Rb", "quadrupole_coupling_size_MHz": 23.3, "highest_NQR_line_MHz": 13.4}, "Rb2": {"Vzz_1e21_V_per_m2": -4.42, "asymmetry": 0.15, "isotope": "87Rb", "quadrupole_coupling_size_MHz": 14.3, "highest_NQR_line_MHz": 7.15}, "Rb3": {"Vzz_1e21_V_per_m2": 3.1, "asymmetry": 0.79, "isotope": "87Rb", "quadrupole_coupling_size_MHz": 10.0, "highest_NQR_line_MHz": 5.5}, "Cu1": {"Vzz_1e21_V_per_m2": -16.5, "asymmetry": 0.12, "Vzz_axis": "at 83° to its shortest bond (to O)", "isotope": "63Cu", "quadrupole_coupling_size_MHz": 87.5, "highest_NQR_line_MHz": 43.9}, "Cu2": {"Vzz_1e21_V_per_m2": -15.6, "asymmetry": 0.04, "Vzz_axis": "at 87° to its shortest bond (to O)", "isotope": "63Cu", "quadrupole_coupling_size_MHz": 83.2, "highest_NQR_line_MHz": 41.6}, "Mo1": {"Vzz_1e21_V_per_m2": 6.18, "asymmetry": 0.81, "isotope": "95Mo", "quadrupole_coupling_size_MHz": 3.29, "highest_NQR_line_MHz": 0.897}, "Mo2": {"Vzz_1e21_V_per_m2": -2.85, "asymmetry": 1.0, "isotope": "95Mo", "quadrupole_coupling_size_MHz": 1.52, "highest_NQR_line_MHz": 0.402}, "Mo3": {"Vzz_1e21_V_per_m2": 3.45, "asymmetry": 0.36, "isotope": "95Mo", "quadrupole_coupling_size_MHz": 1.83, "highest_NQR_line_MHz": 0.537}, "O1": {"Vzz_1e21_V_per_m2": -2.71, "asymmetry": 0.71, "isotope": "17O", "quadrupole_coupling_size_MHz": 1.68, "highest_NQR_line_MHz": 0.465}, "O2": {"Vzz_1e21_V_per_m2": -4.48, "asymmetry": 0.61, "isotope": "17O", "quadrupole_coupling_size_MHz": 2.77, "highest_NQR_line_MHz": 0.782}, "O3": {"Vzz_1e21_V_per_m2": -4.96, "asymmetry": 0.64, "isotope": "17O", "quadrupole_coupling_size_MHz": 3.07, "highest_NQR_line_MHz": 0.863}, "O4": {"Vzz_1e21_V_per_m2": -2.44, "asymmetry": 0.46, "isotope": "17O", "quadrupole_coupling_size_MHz": 1.51, "highest_NQR_line_MHz": 0.436}, "O5": {"Vzz_1e21_V_per_m2": 5.47, "asymmetry": 0.36, "isotope": "17O", "quadrupole_coupling_size_MHz": 3.38, "highest_NQR_line_MHz": 0.991}, "O6": {"Vzz_1e21_V_per_m2": -1.79, "asymmetry": 0.33, "isotope": "17O", "quadrupole_coupling_size_MHz": 1.11, "highest_NQR_line_MHz": 0.325}, "O7": {"Vzz_1e21_V_per_m2": 4.05, "asymmetry": 0.49, "isotope": "17O", "quadrupole_coupling_size_MHz": 2.51, "highest_NQR_line_MHz": 0.722}, "O8": {"Vzz_1e21_V_per_m2": 4.39, "asymmetry": 0.49, "isotope": "17O", "quadrupole_coupling_size_MHz": 2.72, "highest_NQR_line_MHz": 0.781}, "O9": {"Vzz_1e21_V_per_m2": 5.19, "asymmetry": 0.42, "isotope": "17O", "quadrupole_coupling_size_MHz": 3.21, "highest_NQR_line_MHz": 0.934}, "O10": {"Vzz_1e21_V_per_m2": -1.94, "asymmetry": 0.38, "isotope": "17O", "quadrupole_coupling_size_MHz": 1.2, "highest_NQR_line_MHz": 0.35}, "O11": {"Vzz_1e21_V_per_m2": -1.84, "asymmetry": 0.05, "isotope": "17O", "quadrupole_coupling_size_MHz": 1.14, "highest_NQR_line_MHz": 0.342}, "O12": {"Vzz_1e21_V_per_m2": -1.58, "asymmetry": 0.81, "isotope": "17O", "quadrupole_coupling_size_MHz": 0.981, "highest_NQR_line_MHz": 0.268}}}, "structure": {"cell": {"a": 28.11, "b": 5.094, "c": 19.339, "beta": 107.32}, "sites": [["Rb", "4c", 0.25, 0.25, 0], ["Rb", "4e", 0, 0.2109, 0.25], ["Rb", "8f", 0.1832, 0.3086, 0.2779], ["Cu", "8f", 0.0764, 0.2323, 0.4542], ["Cu", "8f", 0.0984, 0.2679, 0.0483], ["Mo", "8f", 0.0157, 0.2349, 0.5741], ["Mo", "8f", 0.1128, 0.268, 0.8669], ["Mo", "8f", 0.1816, 0.2493, 0.6119], ["O", "8f", 0.0055, 0.4536, 0.8745], ["O", "8f", 0.0414, 0.0625, 0.984], ["O", "8f", 0.0533, 0.4305, 0.5283], ["O", "8f", 0.052, 0.0132, 0.6332], ["O", "8f", 0.0817, 0.0388, 0.3717], ["O", "8f", 0.084, 0.4298, 0.787], ["O", "8f", 0.1166, 0.4713, 0.9458], ["O", "8f", 0.1393, 0.0311, 0.5486], ["O", "8f", 0.1504, 0.4479, 0.1193], ["O", "8f", 0.1734, 0.2037, 0.8659], ["O", "8f", 0.2043, 0.1211, 0.6987], ["O", "8f", 0.2329, 0.3017, 0.5811]], "relaxed_in": "r²SCAN+U (U = 3 eV on Cu and 2.7 eV on Mo)", "starting_structure": "a calculated one from the Materials Project"}, "ground_state": {"method": "r²SCAN+U", "program": "dft", "energy_above_hull_meV_per_atom": 13, "magnetic_order": "antiferromagnetic", "kind_of_order_is_decided_in_this_method": false}, "notes_on_the_results": {"notes": ["By Löwdin's projections, Cu1's d orbitals hold 9.24 electrons, and dxy + dx²−y² − (dxz + dyz)/2 − dz² is −0.67, with z along the axis of Vzz; Cu2's d orbitals hold 9.23 electrons, and dxy + dx²−y² − (dxz + dyz)/2 − dz² is −0.68, with z along the axis of Vzz. These counts move charge from anions to cations, so they compare only between sites with like neighbours, and to about 0.03 electron. A positive imbalance makes Vzz more positive, but uneven p orbitals, which aren't counted, often outweigh it.", "Where the asymmetry is near 1, Vzz's sign and axis say little.", "The remaining notes are on the crystal's structure and ground state.", "The magnetic order is undecided, since the lowest states are too close to rank with confidence.", "The gap depends on the order: in r²SCAN+U and on the same k-points, another state, with a net moment of 1.0 μB per formula unit, has a gap that is 0.10 eV narrower.", "The electrons with a U may settle in several states, and this is the lowest that a search found in this cell."]}, "run_times": {"this_property": ["r²SCAN+U single point with electric field gradients (76 atoms, 40 k-points, spin-polarised): 4.9 min on 16 vCPUs (AMD EPYC).", "r²SCAN+U single point (76 atoms, 40 k-points, spin-polarised): 5.7 min on 16 vCPUs (AMD EPYC).", "Together these used 2.8 vCPU-hours."]}}